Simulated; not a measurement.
{"material": "amorphous SiO₂/largely crystalline HfO₂ with an oxide layer of Ac", "family": "dipole layers between amorphous silica and largely crystalline hafnia", "design": {"dopant": "Ac", "codopant": null, "share": 50}, "added_cations_1e14_per_cm2": {"Ac": 7.26}, "method": "Learned potentials made this structure. NEP89 quenched the two films, and PET-MAD relaxed them, and then, with every mass set to 25 u, melted the middle of the stack at 5000 K, held it at 3200 K for 4.5 ps, cooled it to 1400 K in 9 ps and then to 100 K, and relaxed it. r²SCAN at 500 eV (PAW, Γ point, dipole correction) then relaxed it for up to 12 steps, towards 0.12 eV/Å. Atoms tagged 0 stayed where the potentials put them, and those tagged 2 moved as one body. The undoped stacks' and crystalline oxides' values were calculated beforehand in the DFT code, with the same PAW files. A threshold shift is the vacuum step of a blank, which is the same stack with a layer of HfO₂, less this stack's.", "check_against_measurements": "This method missed its check: for six elements, differences between mean shifts were 0.32 V off, where 0.25 was allowed and predicting no change gives 0.44. That supports a large change's direction, and not its size. The other quantities are unchecked. No measured shift was compared for Ac.", "limits": "There is no silicon channel, gate metal or fixed charge, and the layer was put at the interface by hand. The potentials have no explicit long-range electrostatics. PET-MAD's energies favour large dipoles more than r²SCAN's do, so it probably exaggerates differences between layers. The slab's free faces can set its gap. The melt's height is fixed by an assumed volume for each oxide, which the added thickness mostly repeats.", "note": "This is one small glass. Its step scatters from glass to glass by 0.6 to 1.2 V, depending on the layer, so only the mean of many is a prediction. A state's shares are as the DFT code divides it among the atoms, and another division would give other shares.", "zero_of_the_shifts": "The blank only adds HfO₂ to HfO₂, which should shift nothing, yet its vacuum step lies 0.26 ± 0.05 V from that of the stack with no layer, for an unknown cause. So the zero of these shifts is unsure by about that much, and those from the blank were mostly more negative than the measured ones.", "threshold_shift_of_all_cells_V": {"mean": -0.705, "standard_error": 0.076, "cells": 128, "mean_from_the_stack_with_no_layer": -0.44}, "r2SCAN": {"vacuum_step_hafnia_less_silica_eV": -0.648, "slab_gap_eV": 3.727, "highest_filled_state_shares": {"Si": 0.0, "O": 0.95, "Hf": 0.02, "Ac": 0.02}, "lowest_empty_state_shares": {"Si": 0.0, "O": 0.45, "Hf": 0.55, "Ac": 0.0}, "threshold_shift_V": -1.13, "largest_force_left_eV_per_angstrom": 0.236, "dopants": {"Ac": {"effective_coordination_number": 6.27, "oxygen_bond_angstrom": 2.56, "share_of_its_oxygens_on_Si": 0.35, "share_of_its_oxygens_on_Hf": 0.76}}, "Si_O_Si_bridges": 41, "oxygens_on_one_Si": 14, "O_O_bonds": 0}, "structure_from_the_learned_potentials": {"cell_angstrom": [10.5, 10.5, 30.0], "elements": "Si O O Si O O O O O O O O O O Si O O O O Si O Si O Si O O O Si O O Si O Si Si O O O O O Si O O Si Si Si Si Si O O O O O O Si Si O O O Si Si Si Si O O O O O O Si Si O O O O O Hf O O Hf Hf O O O Hf Hf O Hf O Hf O O Hf O O O O O O O O O O Hf Hf O Hf O Hf Hf Hf O O Hf O O O O O O O O Hf O O O O O O Hf O O Hf O Hf Hf O Hf O Hf Hf Hf O O O Ac O Ac Ac Ac O O O Ac Ac O Ac O O Ac O O O O O", "tags": "01100000110010110111111101010010011001101110101111100110110000110000011012222112121222122211122222122121112111112111221112112121122211112221212211111111111111111111", "positions_angstrom": [[5.218, 5.362, 8.076], [6.799, 4.467, 11.725], [8.89, 5.156, 10.288], [4.324, 3.213, 6.187], [1.137, 1.319, 6.002], [6.629, 0.207, 6.205], [0.399, 10.289, 8.157], [4.559, 6.758, 7.516], [2.114, 2.824, 10.502], [3.298, 1.593, 12.44], [2.836, 3.386, 5.545], [2.194, 7.564, 6.732], [0.712, 8.454, 10.254], [7.838, 1.337, 8.322], [1.274, 3.414, 9.28], [9.978, 10.322, 17.047], [4.456, 1.588, 6.315], [8.752, 6.814, 13.345], [6.024, 8.686, 9.702], [2.709, 4.563, 16.61], [5.348, 5.317, 9.68], [4.664, 9.577, 9.426], [4.126, 10.224, 10.792], [8.379, 4.09, 11.421], [0.028, 6.51, 5.584], [8.806, 9.112, 9.567], [10.154, 7.907, 7.738], [0.821, 8.736, 11.874], [5.563, 3.87, 5.31], [4.366, 4.037, 7.609], [2.877, 3.102, 11.901], [4.326, 9.26, 6.364], [7.028, 4.199, 6.012], [9.923, 4.773, 9.1], [7.301, 10.216, 16.86], [3.38, 8.829, 8.728], [7.637, 2.713, 6.221], [7.111, 0.366, 10.617], [9.198, 3.992, 12.77], [1.472, 2.885, 6.281], [4.311, 3.817, 11.609], [9.851, 9.194, 12.47], [7.405, 9.281, 10.357], [0.607, 7.782, 6.414], [5.593, 4.069, 10.681], [0.201, 0.11, 6.535], [5.718, 10.383, 17.015], [7.962, 9.209, 14.296], [2.712, 2.877, 19.96], [9.553, 5.084, 15.831], [7.404, 8.653, 11.872], [1.792, 2.91, 7.873], [9.182, 0.542, 6.224], [8.564, 8.351, 13.01], [7.325, 1.748, 9.799], [9.522, 5.233, 7.634], [6.028, 2.746, 9.819], [1.678, 10.121, 11.942], [10.381, 8.952, 8.97], [7.81, 1.194, 6.72], [5.103, 0.162, 6.757], [3.623, 8.076, 7.303], [10.155, 3.138, 9.212], [2.125, 3.834, 13.072], [5.194, 0.178, 8.364], [0.514, 9.245, 5.7], [6.644, 5.122, 7.307], [0.252, 3.848, 5.808], [9.777, 5.136, 6.046], [3.228, 10.496, 12.094], [1.028, 5.06, 9.412], [8.309, 4.967, 5.325], [10.478, 1.819, 20.586], [5.606, 8.557, 22.865], [5.607, 5.838, 22.68], [2.109, 7.093, 24.262], [2.108, 5.839, 22.68], [6.062, 0.812, 13.738], [2.163, 4.838, 20.335], [5.604, 1.837, 24.254], [5.158, 9.579, 18.291], [3.854, 0.544, 24.618], [4.03, 4.82, 21.043], [7.355, 9.675, 23.151], [0.356, 4.43, 23.168], [2.103, 3.312, 22.872], [5.733, 9.298, 14.006], [7.352, 2.984, 24.688], [9.103, 1.837, 24.256], [9.105, 3.316, 22.875], [8.019, 1.818, 19.604], [5.385, 6.406, 20.72], [5.546, 7.373, 13.888], [7.355, 8.239, 24.684], [2.099, 0.589, 22.667], [9.11, 5.844, 22.686], [9.102, 0.59, 22.667], [2.108, 8.559, 22.864], [1.441, 6.718, 20.01], [0.353, 2.984, 24.69], [5.604, 0.586, 22.666], [1.517, 0.672, 18.636], [3.855, 4.427, 23.161], [1.84, 1.221, 20.516], [1.966, 8.389, 17.984], [5.393, 9.55, 20.181], [3.857, 8.241, 24.683], [2.194, 8.534, 19.933], [7.421, 6.377, 18.282], [8.694, 3.503, 16.513], [4.903, 9.635, 15.776], [7.367, 3.796, 21.029], [5.606, 7.091, 24.263], [8.983, 7.977, 18.224], [2.057, 5.839, 15.839], [0.352, 4.362, 20.991], [7.352, 0.543, 24.623], [3.859, 5.796, 24.635], [3.81, 9.709, 13.368], [5.662, 5.575, 18.993], [10.462, 7.896, 15.689], [3.856, 9.676, 23.147], [7.194, 10.158, 21.001], [4.075, 7.786, 20.418], [7.357, 5.796, 24.641], [7.351, 3.166, 14.947], [9.107, 8.562, 22.873], [0.723, 9.607, 20.856], [9.287, 3.439, 19.993], [5.606, 3.311, 22.869], [0.364, 5.797, 24.644], [2.102, 1.837, 24.255], [8.955, 5.277, 18.982], [6.752, 1.779, 21.128], [8.782, 8.816, 16.369], [3.507, 10.073, 20.856], [0.357, 9.678, 23.149], [0.351, 0.542, 24.624], [9.109, 7.094, 24.269], [0.739, 1.446, 16.879], [7.355, 4.43, 23.166], [2.588, 4.912, 18.241], [3.853, 2.985, 24.684], [0.36, 8.24, 24.682], [0.433, 5.503, 13.83], [9.953, 2.899, 18.053], [8.298, 1.553, 13.644], [9.315, 10.256, 19.502], [6.833, 5.61, 14.662], [5.226, 1.429, 16.966], [7.083, 4.54, 17.219], [9.774, 2.047, 15.481], [0.348, 6.402, 17.763], [4.959, 3.344, 18.522], [7.356, 7.204, 16.425], [4.03, 1.942, 14.936], [1.93, 3.156, 16.355], [2.107, 0.551, 15.644], [2.266, 8.719, 15.588], [4.247, 4.202, 16.208], [5.327, 1.335, 19.975], [6.693, 7.722, 19.946], [1.371, 7.572, 12.807], [8.305, 2.527, 10.874]]}, "structure_after_r2SCAN": {"cell_angstrom": [10.5, 10.5, 30.0], "elements": "Si O O Si O O O O O O O O O O Si O O O O Si O Si O Si O O O Si O O Si O Si Si O O O O O Si O O Si Si Si Si Si O O O O O O Si Si O O O Si Si Si Si O O O O O O Si Si O O O O O Hf O O Hf Hf O O O Hf Hf O Hf O Hf O O Hf O O O O O O O O O O Hf Hf O Hf O Hf Hf Hf O O Hf O O O O O O O O Hf O O O O O O Hf O O Hf O Hf Hf O Hf O Hf Hf Hf O O O Ac O Ac Ac Ac O O O Ac Ac O Ac O O Ac O O O O O", "tags": "01100000110010110111111101010010011001101110101111100110110000110000011012222112121222122211122222122121112111112111221112112121122211112221212211111111111111111111", "positions_angstrom": [[5.218, 5.362, 8.076], [6.845, 4.427, 11.722], [8.863, 5.136, 10.248], [4.324, 3.213, 6.187], [1.137, 1.319, 6.002], [6.629, 0.207, 6.205], [0.399, 10.289, 8.157], [4.559, 6.758, 7.516], [2.108, 2.817, 10.503], [3.379, 1.621, 12.413], [2.836, 3.386, 5.545], [2.194, 7.564, 6.732], [0.811, 8.469, 10.177], [7.838, 1.337, 8.322], [1.276, 3.406, 9.288], [10.256, 10.603, 17.127], [4.456, 1.588, 6.315], [8.796, 6.773, 13.316], [6.032, 8.656, 9.684], [3.114, 4.749, 16.541], [5.4, 5.322, 9.667], [4.685, 9.564, 9.417], [4.17, 10.28, 10.733], [8.424, 4.054, 11.417], [0.028, 6.51, 5.584], [8.821, 9.085, 9.565], [10.154, 7.907, 7.738], [0.962, 8.709, 11.804], [5.563, 3.87, 5.31], [4.366, 4.037, 7.609], [2.92, 3.107, 11.886], [4.326, 9.26, 6.364], [7.028, 4.199, 6.012], [9.916, 4.755, 9.097], [7.701, 10.648, 16.267], [3.38, 8.829, 8.728], [7.637, 2.713, 6.221], [7.108, 0.328, 10.586], [9.377, 3.959, 12.667], [1.472, 2.885, 6.281], [4.319, 3.853, 11.534], [9.959, 9.098, 12.324], [7.413, 9.25, 10.358], [0.607, 7.782, 6.414], [5.644, 4.064, 10.673], [0.201, 0.11, 6.535], [6.199, 10.779, 16.836], [8.17, 9.21, 14.209], [3.204, 3.171, 19.918], [9.974, 5.342, 15.951], [7.438, 8.608, 11.867], [1.792, 2.91, 7.873], [9.182, 0.542, 6.224], [8.684, 8.305, 12.942], [7.335, 1.728, 9.815], [9.522, 5.233, 7.634], [6.046, 2.738, 9.798], [1.809, 10.097, 11.951], [10.381, 8.952, 8.97], [7.81, 1.194, 6.72], [5.103, 0.162, 6.757], [3.623, 8.076, 7.303], [10.161, 3.121, 9.176], [2.206, 3.837, 13.076], [5.194, 0.178, 8.364], [0.514, 9.245, 5.7], [6.644, 5.122, 7.307], [0.252, 3.848, 5.808], [9.777, 5.136, 6.046], [3.351, 10.531, 12.085], [1.02, 5.051, 9.407], [8.309, 4.967, 5.325], [11.025, 2.12, 20.642], [6.132, 8.877, 22.852], [6.133, 6.158, 22.667], [2.635, 7.413, 24.249], [2.634, 6.159, 22.667], [6.287, 0.977, 13.704], [2.661, 5.15, 20.279], [6.13, 2.157, 24.241], [6.042, 9.941, 18.216], [4.38, 0.864, 24.605], [4.504, 5.157, 21.041], [7.881, 9.995, 23.138], [0.882, 4.75, 23.155], [2.629, 3.632, 22.859], [6.025, 9.486, 14.036], [7.878, 3.304, 24.675], [9.629, 2.157, 24.243], [9.631, 3.636, 22.862], [8.527, 2.109, 19.606], [5.849, 6.753, 20.704], [5.361, 7.689, 14.47], [7.881, 8.559, 24.671], [2.625, 0.909, 22.654], [9.636, 6.164, 22.673], [9.628, 0.91, 22.654], [2.634, 8.879, 22.851], [2.029, 7.054, 19.952], [0.879, 3.304, 24.676], [6.13, 0.906, 22.653], [1.978, 0.808, 18.684], [4.381, 4.747, 23.148], [2.37, 1.503, 20.502], [2.526, 8.621, 17.846], [5.936, 9.883, 20.113], [4.383, 8.561, 24.67], [2.72, 8.89, 19.78], [7.92, 6.683, 18.356], [9.143, 3.76, 16.605], [5.146, 10.078, 15.766], [7.883, 4.1, 21.034], [6.132, 7.411, 24.25], [9.415, 8.268, 18.211], [2.366, 5.941, 15.728], [0.878, 4.69, 20.983], [7.878, 0.863, 24.61], [4.385, 6.116, 24.622], [4.08, 9.791, 13.297], [6.112, 5.929, 18.997], [10.787, 8.184, 15.619], [4.382, 9.996, 23.134], [7.688, 10.469, 21.015], [4.606, 8.159, 20.261], [7.883, 6.116, 24.628], [7.775, 3.432, 15.087], [9.633, 8.882, 22.86], [1.269, 9.88, 20.888], [9.825, 3.712, 19.996], [6.132, 3.631, 22.856], [0.89, 6.117, 24.631], [2.628, 2.157, 24.242], [9.454, 5.531, 18.988], [7.254, 2.098, 21.107], [9.162, 9.044, 16.338], [4.037, 10.409, 20.8], [0.883, 9.998, 23.136], [0.877, 0.862, 24.611], [9.635, 7.414, 24.256], [1.152, 1.572, 16.863], [7.881, 4.75, 23.153], [3.048, 5.174, 18.157], [4.379, 3.305, 24.671], [0.886, 8.56, 24.669], [0.567, 5.561, 13.803], [10.461, 3.14, 18.104], [8.593, 1.67, 13.875], [9.833, 10.505, 19.582], [6.824, 5.78, 14.994], [5.666, 1.796, 16.935], [7.509, 4.828, 17.295], [10.243, 2.356, 15.537], [0.828, 6.699, 17.705], [5.415, 3.666, 18.475], [7.704, 7.489, 16.519], [4.239, 2.045, 14.904], [2.468, 3.254, 16.422], [2.372, 0.63, 15.592], [2.843, 8.697, 15.383], [4.668, 4.516, 16.072], [5.831, 1.656, 19.962], [7.241, 8.012, 20.022], [1.577, 7.537, 12.668], [8.341, 2.504, 10.84]]}, "run_times": ["melt and quench of 2 cells with the learned potential PET-MAD, 64 runs (164 atoms): 2,915 to 5,634 s each on 4 vCPUs (AMD EPYC, Intel Xeon).", "r²SCAN relaxation, 128 runs (164 atoms): 361 to 2,056 s each on 16 vCPUs (AMD EPYC, Intel Xeon).", "HSE06 single point, 4 runs (164 atoms): 862 to 1,192 s each on 16 vCPUs (AMD EPYC)."]}